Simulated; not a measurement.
{"subject": "Segregation of C to the coincidence interface of Ir(111) with Ti(0001)", "series": ["Guests at the coincidence interface of Ir(111) with Ti(0001), in which the guest changes", "C at the interfaces of Ir (fcc), in which the other material or the faces that meet changes"], "method": "Plane-wave PAW r²SCAN, at a cutoff of 570 eV, with no spin–orbit coupling, zero-point energy or entropy. The periodic cell has 148 sites and one guest for every 1.02 nm² of the interface, 10.9 Å from its images. Its size is fixed, and its second interface, whose atoms are held, is 13.3 Å away across the Ir. The learned potential PET-MAD proposed forms at the interface from 72 starts. r²SCAN relaxed 7 of those forms, mostly the likeliest to be lowest. The perfect crystal, in a cell of 108 sites, was searched likewise. The starts had the guest both on sites and in holes, and an atom that it replaces goes to the perfect crystal. A guest beside a vacancy wasn't tried, and a large one may lie lower there. Nor was it tried on the sites of the Ti or inside that, where it may lie lower. Relaxations ran to 0.015 eV/Å, looser than the program's default, on 4 k-points with a Gaussian smearing of 0.25 eV. Each energy is a single point on 25 k-points, at a smearing of 0.15 eV, with a search for lower electronic states, extrapolated to no smearing. In those the program solves a few k-points and interpolates to the rest, which isn't its default, and the search's trials take a coarser mesh. The other cells' meshes are about as dense. The other methods are such single points on r²SCAN's lowest structures, scaled to their own volume of Ir: PBEsol (390 eV, lengths × 0.9959) and RPBE (390 eV, lengths × 1.011). Neighbours are an element's atoms up to 1.25 times as far as its nearest. A Bader charge is left out where the program warned that the basins are ill-defined. A segregation energy is a form's energy less that of the guest's lowest form in the perfect crystal, so a negative one means that the interface binds it. Whether the guest would dissolve or precipitate isn't tested.", "known_errors": "In our tests on 6 cases at interfaces, twice the area moved the lowest segregation energy by 0.04 eV on average (8% of the mean size, and at most 0.11 eV), and the change in the work of separation by 0.07 eV on average (8% of the mean size, and at most 0.18 eV). Harder searches on other potentials found a form over 0.05 eV lower, in the bulk or at the interface, in none of 20 random cases, and on the faces in 4 of 20. None of those tests had a compound wire or SiO2. ", "lab_check": "Too few measurements could be compared to pass or fail our segregation energies at interfaces. Against the only one, a loosely measured enthalpy at Al's interface with Al₂O₃, r²SCAN bound the guest too weakly, by 57% of the measured size.", "clean_interface": {"method": "r²SCAN", "surface_cells_of_wire_and_partner": [16, 13], "angle_between_their_shortest_lattice_vectors_deg": 13.9, "wire_strain_percent": 0, "partner_principal_strains_percent": [2.7, 2.7], "wire_thickness_A": 13.3, "partner_thickness_A": 9.0, "wire_atoms_in_a_full_layer": 16, "wire_atoms_added_at_the_interface": 0, "wires_outer_layers": [{"atoms": 16, "spacing_from_the_partners_first_layer_A": 2.14}], "pairs_across_the_interface": {"Ir-Ti": {"shortest_A": 2.37, "within_3.61_A": {"pairs_per_nm2": 46.9, "mean_A": 2.82}}}, "work_of_separation_J_m2": 5.67, "work_of_parting_one_layer_within_the_wire_J_m2": 3.47, "found_by": "learned potentials' searches over translations and the number of the wire's atoms, with the lowest forms relaxed in r²SCAN. The orientation and termination were chosen, and the interface was kept sharp."}, "doubts": ["Some of these results are doubtful; see the notes after them."], "in_the_perfect_crystal": [{"form": "interstitial", "r²SCAN": {"nearest_site_of_the_clean_cell_A": 1.92, "guest_to_neighbours_A": {"Ir": [2.03, 2.03, 2.03, 2.03, 2.03, 2.03]}, "guest_Voronoi_volume_A3": 8.4, "largest_move_of_the_host_A": 0.11, "guest_Bader_charge_e": -0.67}}, {"form": "off its site, with one Ir site left empty 1.9 Å away", "r²SCAN": {"site_without_the_guest": {"neighbours": "12 Ir at a mean 2.72 Å", "Voronoi_volume_A3": 14.2}, "guest_off_that_site_A": 1.86, "guest_to_neighbours_A": {"Ir": [1.99, 1.99, 1.99, 1.99, 2.05]}, "guest_Voronoi_volume_A3": 11.3, "largest_move_of_the_host_A": 0.08, "guest_Bader_charge_e": -0.59, "above_the_lowest_eV": 0.56}}], "at_the_interface": [{"form": "interstitial, 1.1 Å from the plane, towards the Ti", "such_places_per_nm2": 2.93, "r²SCAN": {"nearest_site_of_the_clean_cell_A": 1.53, "guest_to_neighbours_A": {"Ti": [1.99, 2.05, 2.1, 2.15, 2.27], "Ir": [2.21]}, "guest_Voronoi_volume_A3": 9.7, "largest_move_of_the_host_A": 0.69, "segregation_energy_eV": -2.42}}, {"form": "interstitial, on the plane", "such_places_per_nm2": 0.98, "r²SCAN": {"nearest_site_of_the_clean_cell_A": 2.01, "guest_to_neighbours_A": {"Ir": [2.05, 2.05, 2.05], "Ti": [2.21, 2.21, 2.21]}, "guest_Voronoi_volume_A3": 10.5, "largest_move_of_the_host_A": 0.14, "segregation_energy_eV": -2.33}}, {"form": "interstitial, on the plane", "such_places_per_nm2": 2.93, "r²SCAN": {"nearest_site_of_the_clean_cell_A": 1.8, "guest_to_neighbours_A": {"Ir": [2.0, 2.05, 2.05], "Ti": [2.05, 2.12, 2.15]}, "guest_Voronoi_volume_A3": 9.1, "largest_move_of_the_host_A": 0.26, "segregation_energy_eV": -2.13}}, {"form": "interstitial, on the plane", "such_places_per_nm2": 2.93, "r²SCAN": {"nearest_site_of_the_clean_cell_A": 1.84, "guest_to_neighbours_A": {"Ir": [1.99, 2.0, 2.04], "Ti": [2.06, 2.09, 2.17]}, "guest_Voronoi_volume_A3": 8.8, "largest_move_of_the_host_A": 0.18, "segregation_energy_eV": -1.92}}, {"form": "interstitial, on the plane", "such_places_per_nm2": 2.93, "r²SCAN": {"nearest_site_of_the_clean_cell_A": 1.68, "guest_to_neighbours_A": {"Ir": [1.99, 2.05, 2.07], "Ti": [2.04, 2.15, 2.18]}, "guest_Voronoi_volume_A3": 9.6, "largest_move_of_the_host_A": 0.36, "segregation_energy_eV": -1.79}}, {"form": "interstitial, on the plane", "such_places_per_nm2": 2.93, "r²SCAN": {"nearest_site_of_the_clean_cell_A": 1.42, "guest_to_neighbours_A": {"Ir": [1.95, 2.04, 2.09], "Ti": [1.99, 2.16, 2.31]}, "guest_Voronoi_volume_A3": 9.2, "largest_move_of_the_host_A": 0.57, "segregation_energy_eV": -1.67}}], "lowest_form": {"segregation_energy_eV": {"r²SCAN": -2.42, "PBEsol": -2.41, "RPBE": -2.08}, "agreement": "The methods agree on the sign. In r²SCAN, PBEsol and RPBE the interface binds the guest. They span 0.34 eV, or 14% of the largest."}, "cohesion": {"method": "The cell is parted between its two materials by 13 Å of vacuum, with a dipole correction, and relaxed. The change in the work of separation is the guest's energy on the faces less that in its lowest form at the interface (Rice and Wang's measure), so a positive one strengthens it and a negative one embrittles it. This is ideal brittle parting, with no plasticity, and it matters only as far as the guest gathers there. r²SCAN relaxed 3 of the potential's forms on the faces. The two materials stay joined at the cell's second interface.", "lab_check": "This sort missed its lab check, of the sign of a guest's effect on adhesion. With the guest in the lowest form that counted on either face, r²SCAN (in some cases r²SCAN+rVV10) had the right sign in 12 of 13 cases where it lowers a measured adhesion, and in 6 of 11 where it raises one (3 of 11 before we found values on oxides' faces unsound, and stopped counting them). With the guest kept on the wire's face those were 9 of 13 and 9 of 11. Most of the measurements are loose, and a bare face can be far more reactive than a real one.", "doubts": ["Some of these results are doubtful; see the notes after them."], "with_the_guest_on_the_face_of_the_wire": {"form": "added, 1.1 Å beyond the outermost plane of the face of Ir", "r²SCAN": {"guest_to_neighbours_A": {"Ir": [1.93, 1.93, 1.93]}, "largest_move_of_the_host_A": 0.12, "guest_Bader_charge_e": -0.49, "change_in_work_function_eV": 0.03, "segregation_energy_eV": -2.4}, "change_in_work_of_separation_eV_per_guest": {"r²SCAN": 0.03, "PBEsol": 0.2, "RPBE": -0.09}, "at_this_coverage": {"r²SCAN": {"J_m2": 0.0, "percent_of_the_clean_work": 0.1}}, "agreement": "The methods disagree on the sign. In RPBE it lowers the work of this parting, which isn't the easiest. In PBEsol it raises the work of this parting, which isn't the easiest. In r²SCAN the value is within 0.05 eV of zero. They span 0.29 eV, or 145% of the largest."}, "with_the_guest_on_the_face_of_the_other_material": {"form": "added, 0.2 Å beyond the outermost plane of the face of Ti", "r²SCAN": {"guest_to_neighbours_A": {"Ti": [2.02, 2.03, 2.08, 2.18, 2.24]}, "largest_move_of_the_host_A": 0.68, "change_in_work_function_eV": 0.03, "segregation_energy_eV": -3.48}, "change_in_work_of_separation_eV_per_guest": {"r²SCAN": -1.06, "PBEsol": -1.02, "RPBE": -1.02}, "at_this_coverage": {"r²SCAN": {"J_m2": -0.17, "percent_of_the_clean_work": -2.9}}, "agreement": "The methods agree on the sign. In r²SCAN, PBEsol and RPBE it lowers the work of separation of the interface. They span 0.04 eV, or 4% of the largest."}, "notes_on_the_results": {"doubts": ["In r²SCAN, PBEsol and RPBE, on the faces, the cell without the guest is magnetic, and the guest can change its moments.", "The clean Ir parts more easily within itself, so this isn't where the joint would break, and its own atoms may also gain by staying on the other face."]}}, "structure": {"about": "The lowest form at the interface, relaxed in r²SCAN, in Å, from the guest outwards. The interface is normal to z.", "cell": [[10.875, 0.0, 0.0], [-5.437, 9.418, 0.0], [-5.437, 3.139, 22.324]], "atoms": "C 0.00 0.00 0.00; Ti -1.07 1.68 -0.01; Ti 1.49 -1.40 -0.14; Ti -0.22 -0.28 2.07; Ti -1.51 -1.53 -0.05; Ir -0.73 -0.17 -2.08; Ti 1.73 1.47 -0.02; Ir 1.98 -0.17 -2.26; Ir 0.57 2.16 -2.22; Ir 0.51 -2.59 -2.22; Ti 0.47 2.57 2.31; Ti 2.61 0.24 2.33; Ir -2.18 2.09 -2.24; Ti -2.60 1.71 2.33; Ti 1.79 -2.78 2.20; Ti -3.95 0.65 -0.06; Ti 0.42 -3.99 -0.06; Ti 4.03 -0.31 -0.03; Ir -2.22 -2.65 -2.15; Ti -1.14 -3.23 2.23; Ti -3.25 -1.09 2.25; Ir -3.45 -0.32 -2.21; Ti 0.41 4.16 -0.05; Ir 3.28 2.09 -2.11; Ir 0.57 0.55 -4.47; Ti -3.17 3.35 -0.05; Ir 3.25 -2.50 -2.23; Ti 1.31 -0.98 4.47; Ti -0.79 1.27 4.55; Ir -0.81 -1.82 -4.45; Ir -2.14 0.52 -4.44; Ti 3.60 -3.45 -0.07; Ti -2.38 -4.39 -0.01; Ti -1.59 -1.54 4.51; Ir 1.89 -1.80 -4.50; Ti -1.62 4.48 2.24; Ir 4.74 -0.24 -2.29; Ir -0.83 2.89 -4.47; Ti 2.08 2.03 4.55; Ti 4.64 -1.93 2.18; Ir -0.82 -4.97 -2.15; Ir 3.32 0.55 -4.48; Ir 1.92 2.90 -4.46; Ir 1.91 -4.87 -2.19; Ir -4.82 2.14 -2.15; Ti -3.83 0.53 4.53; Ti 0.49 -3.83 4.55; Ti -5.46 0.95 2.22; Ir -3.53 -1.85 -4.48; Ir 0.54 -4.17 -4.47; Ti 4.19 -0.20 4.52; Ti 0.03 4.27 4.53; Ti -2.91 3.44 4.53; Ir -3.53 2.92 -4.48; Ti 3.42 -3.11 4.48; Ti -4.72 3.83 2.22; Ir -2.16 -4.18 -4.47; Ir -4.83 0.55 -4.49; Ti -6.13 2.61 -0.07; Ir 4.63 -1.81 -4.51; Ir 0.55 -1.03 -6.68; Ti -4.54 -2.29 4.50; Ti -0.15 -0.43 6.80; Ir -0.80 1.32 -6.69; Ir 5.92 -2.65 -2.29; Ti 6.53 -2.19 -0.04; Ir 3.25 -4.14 -4.48; Ir 1.92 1.32 -6.69; Ir 4.57 -4.98 -2.13; Ir -2.16 -1.04 -6.68; Ti 2.56 0.52 6.80; Ti 0.36 2.74 6.80; Ti -2.64 1.60 6.80; Ir 3.27 -1.02 -6.69; Ti 1.80 -2.63 6.82; Ir -0.81 -3.39 -6.68; Ti -3.17 -1.22 6.80; Ti -1.09 -3.31 6.79; Ir 0.55 3.67 -6.69; Ir -3.51 1.32 -6.68; Ir 1.90 -3.38 -6.68; Ti -5.90 2.67 4.53; Ir -2.17 3.68 -6.69; Ti 6.70 -3.96 2.24; Ir -6.23 2.90 -4.46; Ir 4.65 1.32 -6.68; Ir 3.27 3.67 -6.68; Ti 4.63 -1.84 6.75; Ti -1.81 4.61 6.80; Ti -7.61 3.17 2.23; Ir 5.97 -4.20 -4.48; Ir 4.63 -3.39 -6.69; Ti -5.51 1.01 6.82; Ir -0.80 -0.25 -8.90; Ir 6.00 -1.03 -6.69; Ir -4.89 3.68 -6.68; Ir -0.90 -0.24 9.03; Ti -4.66 3.85 6.79; Ir 1.92 -0.24 -8.90; Ir 7.32 -4.97 -2.21; Ir 1.88 -0.35 8.95; Ir 0.55 2.11 -8.90; Ir 0.57 2.00 9.03; Ir 0.56 -2.60 -8.89; Ir 0.46 -2.59 8.91; Ir -2.17 2.10 -8.90; Ir -2.15 -2.62 -8.90; Ir -2.10 2.15 9.03; Ir -2.25 -2.63 8.91; Ir -3.51 -0.27 -8.90; Ir -3.58 -0.20 8.95; Ir 3.28 2.12 -8.89; Ir 3.26 -2.61 -8.89; Ir 3.31 -2.62 8.91; Ir -0.72 4.45 8.95; Ir 4.64 -0.25 -8.89; Ir -0.80 -4.96 -8.90; Ir -4.81 2.15 8.91; Ir -4.88 2.10 -8.90; Ti -7.91 4.95 4.52; Ir 1.90 -4.97 -8.90; Ir -4.91 -2.59 8.91; Ir 7.35 -3.41 -6.68; Ir -3.49 4.51 8.91; Ti -7.55 3.36 6.79; Ir -6.26 -0.30 8.91; Ir 6.00 -2.62 -8.89; Ir 0.56 0.55 -11.12; Ir 4.61 -4.97 -8.89; Ir -0.79 -1.81 -11.12; Ir -2.15 0.52 -11.12; Ir 1.92 -1.78 -11.09; Ir -0.82 2.87 -11.12; Ir 3.29 0.56 -11.09; Ir 1.89 2.89 -11.12; Ir -6.24 4.44 8.89; Ir -7.56 2.02 8.91; Ir 0.54 -4.16 -11.12; Ir -3.52 2.86 -11.12; Ir 4.63 -1.83 -11.06; Ir 3.23 -4.19 -11.09; Ir 4.65 2.88 -11.12; Ir 7.35 -4.96 -8.90; Ir 6.03 0.50 -11.09; Ti -9.58 5.52 6.82; Ir 5.95 -4.20 -11.09; Ir -8.95 4.35 8.91; Ir 7.38 -1.86 -11.09; Ir 8.70 -4.20 -11.12"}, "notes_on_the_results": {"doubts": ["Some forms at the interface were set aside, since their host stayed below the clean cell's energy without the guest. So that cell isn't its own lowest form."]}, "run_times": ["relaxations with the learned potential PET-MAD, which propose the guest's sites, 3 runs (108 to 148 atoms): 80 to 607 s each on 16 vCPUs (AMD EPYC, Intel Xeon).", "r²SCAN relaxation, 4 runs (108 to 109 atoms): 135 to 255 s each on 8 vCPUs (AMD EPYC).", "r²SCAN single point, with a search for lower electronic states, in the DFT code, 6 runs (108 to 149 atoms): 302 to 2,804 s each on 16 vCPUs (AMD EPYC, Intel Xeon).", "r²SCAN single point, with a search for lower electronic states, in the DFT code, 8 runs (108 to 149 atoms): 42 to 138 s each on one H200.", "PBEsol stresses of the perfect crystal, for its lattice, in the DFT code (1 atoms): 5 s on 16 vCPUs (AMD EPYC).", "PBEsol single point, with a search for lower electronic states, in the DFT code (109 atoms): 22 s on one H100.", "PBEsol single point, with a search for lower electronic states, in the DFT code, 7 runs (108 to 149 atoms): 19 to 54 s each on one H200.", "RPBE stresses of the perfect crystal, for its lattice, in the DFT code (1 atoms): 5 s on 16 vCPUs (AMD EPYC).", "RPBE single point, with a search for lower electronic states, in the DFT code, 8 runs (108 to 149 atoms): 21 to 59 s each on one H200.", "r²SCAN relaxation, 16 runs (148 to 149 atoms): 13 to 47 s each on one H200.", "r²SCAN relaxation (149 atoms): 409 s on 16 vCPUs (Intel Xeon).", "r²SCAN single point, with a search for lower electronic states, in the DFT code, in which at least one calculation stopped for want of memory (149 atoms): 2,085 s on 16 vCPUs (AMD EPYC)."]}